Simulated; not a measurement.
{"formula": "La4Cu6MnS10", "space_group": "P-1", "property": "relaxed structure and ground state", "method": {"name": "HSEsol", "program": "dft", "in_general": "The crystal is relaxed with density functional theory in a plane-wave PAW code, using HSEsol, a hybrid of PBEsol with a quarter of exact exchange at short range, with spin. DFT starts from a learned potential's guess (PET-MAD or PET-OMat) where that lies near the starting structure, and from the starting structure too where the guess goes far. A few collinear magnetic orders are tried wherever a moment survives, and the relaxation keeps the starting symmetry unless such an order lowers it. All this is at 0 K, for perfectly ordered crystals, without zero-point energy, spin–orbit coupling, a Hubbard U or long-range dispersion forces. Here r²SCAN relaxes each crystal first and searches its magnetic orders. HSEsol then relaxes it again on a coarser k-mesh, and its energy is corrected to the usual mesh by the change that r²SCAN shows between the two. In HSE06, where we tested it, that leaves an error of about 2 meV per atom in an insulator, and up to 20 in a metal. Where both functionals give a crystal no moments and a gap of over 0.15 eV, and r²SCAN shows that the coarser mesh displaces its structure, that is corrected in the same way.", "caveats": ["HSEsol keeps HSE06's screening length, which HSE06's authors chose partly by its agreement with 13 solids' measured band gaps, and this crystal may have been among them."]}, "values": {"volume_Å3_per_atom": 18.83, "density_g_per_cm3": 5.51, "formation_energy_eV_per_atom": -1.473, "band_gap_eV": 2.45, "least_direct_gap_eV": 2.45, "magnetic_order": "antiferromagnetic", "net_spin_moment_μB_per_formula_unit": 0.0, "largest_atomic_spin_moment_μB": 4.39}, "structure": {"cell": {"a": 6.544, "b": 7.247, "c": 8.714, "alpha": 83.47, "beta": 74.43, "gamma": 89.94}, "sites": [["La", "2i", 0.2231, 0.4267, 0.6734], ["La", "2i", 0.4402, 0.0899, 0.2535], ["Cu", "2i", 0.0583, 0.8371, 0.5516], ["Cu", "2i", 0.1656, 0.4021, 0.0733], ["Cu", "2i", 0.2781, 0.7025, 0.158], ["Mn", "1a", 0, 0, 0], ["S", "2i", 0.0277, 0.9146, 0.2837], ["S", "2i", 0.1824, 0.4094, 0.3333], ["S", "2i", 0.1841, 0.6918, 0.9168], ["S", "2i", 0.3698, 0.2016, 0.926], ["S", "2i", 0.4134, 0.7702, 0.4984]], "relaxed_in": "HSEsol", "starting_structure": "a measured one from the Crystallography Open Database", "before_relaxation": {"space_group": "P-1", "cell": {"a": 6.608, "b": 7.325, "c": 8.784, "alpha": 83.46, "beta": 74.4, "gamma": 90}, "sites": [["La", "2i", 0.2226, 0.4264, 0.6741], ["La", "2i", 0.4391, 0.0902, 0.2543], ["Cu", "2i", 0.0617, 0.8378, 0.5549], ["Cu", "2i", 0.1653, 0.4006, 0.0739], ["Cu", "2i", 0.2822, 0.6996, 0.1607], ["Mn", "1a", 0, 0, 0], ["S", "2i", 0.028, 0.9134, 0.2838], ["S", "2i", 0.182, 0.4085, 0.3344], ["S", "2i", 0.1878, 0.6903, 0.9166], ["S", "2i", 0.3669, 0.199, 0.9267], ["S", "2i", 0.4161, 0.7692, 0.4976]]}}, "measured": ["Measured at an unlisted temperature: a = 6.608 Å, b = 7.325 Å, c = 8.784 Å, α = 83.46°, β = 74.40° and γ = 90.00° (Ijjaali et al., Journal of Solid State Chemistry 172, 127, 2003; COD 1531571). The relaxed volume is 2.8% smaller. In the measured cell, the relaxed fractional coordinates put every atom within 0.05 Å of its measured place."], "notes_on_the_results": {"notes": ["Relaxed La₄Cu₆MnS₁₀: space group P-1, 21 atoms in the primitive cell, 18.83 Å³ per atom, 5.51 g/cm³", "Neighbours: La1 has 7 S at 2.86 to 3.06 Å and 4 Cu at 3.24 to 3.39 Å [1 more S at 3.85 Å]. La2 has 7 S at 2.86 to 3.03 Å and 4 Cu at 3.27 to 3.43 Å. Cu1 has 4 S (1 at 2.31, 1 at 2.33 and 2 at 2.40 Å), 1 Cu at 2.62 Å and 3 La (2 at 3.32 and 1 at 3.43 Å) [CuS₄ tetrahedron, angles 100 to 117°]. Cu2 has 4 S at 2.25 to 2.36 Å, 1 Cu at 2.55 Å, 3 La (1 at 3.24 and 2 at 3.39 Å) and 1 Mn at 3.30 Å [CuS₄ tetrahedron, angles 99 to 118°; 1 more Cu at 3.07 Å]. Cu3 has 4 S at 2.30 to 2.45 Å, 1 Cu at 2.55 Å, 1 Mn at 3.24 Å and 2 La at 3.27 and 3.30 Å [CuS₄ tetrahedron, angles 101 to 118°]. Mn has 6 S (2 at 2.53, 2 at 2.62 and 2 at 2.71 Å) [MnS₆ octahedron, angles 86 to 94°]. S1 has 3 Cu (1 at 2.38 and 2 at 2.40 Å), 1 Mn at 2.53 Å and 2 La at 2.90 and 2.92 Å. S2 has 3 Cu (1 at 2.30, 1 at 2.33 and 1 at 2.45 Å) and 3 La (1 at 2.90, 1 at 2.92 and 1 at 3.06 Å). S3 has 3 Cu (2 at 2.35 and 1 at 2.36 Å), 1 Mn at 2.62 Å and 2 La at 2.88 and 2.98 Å. S4 has 2 Cu at 2.25 and 2.30 Å (112° apart), 1 Mn at 2.71 Å and 3 La (1 at 2.86, 1 at 2.96 and 1 at 3.03 Å). S5 has 1 Cu at 2.31 Å and 4 La at 2.86 to 2.94 Å. The shortest La–Mn distance is 3.84 Å.", "Formation energy: −1.473 eV per atom, from double hcp La (space group P6_3/mmc), fcc Cu (space group Fm-3m), antiferromagnetic δ-Mn (space group Im-3m, not its usual form) and orthorhombic S₈ (space group Fddd).", "Magnetism: undecided, since HSEsol can't rank its best parallel and opposed orders. The results here are for the one that is antiferromagnetic, with no net moment. Spins are opposed in all of the Mn–Mn pairs at 6.54 Å and in none at 7.25 Å. The spins form alternating (101) layers, 5.8 Å apart. The moments within atomic spheres, whose radii are about 0.4 of each atom's shortest bond and so grow with it, are Mn ±4.39 μB. With these spins parallel, the net moment is 5.00 μB per formula unit, which counts the spin outside the spheres too. r²SCAN searched the magnetic orders from eight collinear starts, and its best with opposed spins was then relaxed in HSEsol, as were parallel spins. In HSEsol it lies 0.3 meV per Mn below them, which is too little to rank them. The order that can't be ranked against this one has a net moment. In r²SCAN itself, the best order with opposed spins lies 2.5 meV per Mn below parallel spins.", "r²SCAN had relaxed the crystal to 19.37 Å³ per atom.", "Band gap (HSEsol): 2.45 eV, direct. That is in the zone of the magnetic cell, which is twice as large as the crystal's primitive cell and folds its bands. On this structure r²SCAN's gap is 1.75 eV, and direct."]}, "run_times": {"this_calculation": ["The learned potential PET-OMat, first guess at the structure, which DFT may not use (21 atoms): 13 s on 4 vCPUs (AMD EPYC).", "r²SCAN single point, 18 runs (spin-polarised): from 6 s (21 atoms, 18 k-points, light settings) to 40 s (42 atoms, 48 k-points) on 16 vCPUs, summing to 6.3 min.", "r²SCAN single point, 2 runs (21 atoms, spin-polarised): 12 s (8 k-points) and 21 s (16 k-points, light settings) on 4 vCPUs (AMD EPYC).", "r²SCAN relaxation (21 atoms, 30 k-points, spin-polarised, 6 steps): 20 s on 16 vCPUs (AMD EPYC).", "HSEsol single point, 2 runs (42 atoms, 4 k-points, spin-polarised): 8.4 to 12 min each on 32 vCPUs (AMD EPYC).", "HSEsol single point, 2 runs (21 atoms, 8 k-points, spin-polarised): 4.3 to 12 min each on 16 vCPUs (AMD EPYC).", "PBEsol+U single point, 2 runs (spin-polarised): 11 s (21 atoms, 8 k-points) and 16 s (42 atoms, 4 k-points) on 4 vCPUs (AMD EPYC).", "HSEsol relaxation (42 atoms, 4 k-points, spin-polarised, 7 steps): 92 min on 32 vCPUs (Intel Xeon).", "HSEsol relaxation (21 atoms, 8 k-points, spin-polarised, 7 steps): 26 min on 16 vCPUs (AMD EPYC).", "r²SCAN single point with band energies, 2 runs (42 atoms, 60 k-points, spin-polarised): 46 s (bands at 14 k-points) and 2.0 min (bands at 82 k-points) on 16 vCPUs (AMD EPYC).", "HSEsol single point with band energies (42 atoms, 8 k-points, bands at 3 k-points, spin-polarised): 38 min on 32 vCPUs (Intel Xeon).", "Together these used 94 vCPU-hours."]}}